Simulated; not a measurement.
{"formula": "Sr2MgZn3Al4", "space_group": "P-4m2", "property": "electric field gradients and quadrupole couplings", "method": {"name": "r²SCAN", "program": "dft", "known_error": "In our tests on 74 crystals, 83 quadrupole couplings of various elements lay typically 10% from the measured ones, and within 25% four times in five, though small ones can be far off."}, "notes": ["The gradients are for atoms at rest. Vzz is the tensor's principal value of largest size. A coupling is the size of eQVzz/h, for the isotope's tabulated quadrupole moment Q (Stone, IAEA, INDC(NDS)-0833, 2021). A site's number counts its element's sites in the structure's order."], "caution": "Some of these results are doubtful; see the notes after them.", "values": {"sites": {"Sr": {"Vzz_1e21_V_per_m2": 2.69, "asymmetry": 0.46, "isotope": "87Sr", "quadrupole_coupling_size_MHz": 19.8, "highest_NQR_line_MHz": 3.25}, "Mg": {"Vzz_1e21_V_per_m2": -0.82, "asymmetry": 0.0, "isotope": "25Mg", "quadrupole_coupling_size_MHz": 3.96, "highest_NQR_line_MHz": 1.19}, "Zn1": {"Vzz_1e21_V_per_m2": -1.12, "asymmetry": 0.0, "isotope": "67Zn", "quadrupole_coupling_size_MHz": 3.31, "highest_NQR_line_MHz": 0.992}, "Zn2": {"Vzz_1e21_V_per_m2": -0.77, "asymmetry": 0.03, "isotope": "67Zn", "quadrupole_coupling_size_MHz": 2.26, "highest_NQR_line_MHz": 0.679}, "Al1": {"Vzz_1e21_V_per_m2": -1.37, "asymmetry": 0.0, "Vzz_axis": "along c", "isotope": "27Al", "quadrupole_coupling_size_MHz": 4.86, "highest_NQR_line_MHz": 1.46}, "Al2": {"Vzz_1e21_V_per_m2": -1.31, "asymmetry": 0.0, "Vzz_axis": "along c", "isotope": "27Al", "quadrupole_coupling_size_MHz": 4.64, "highest_NQR_line_MHz": 1.39}, "Al3": {"Vzz_1e21_V_per_m2": 0.65, "asymmetry": 0.63, "Vzz_axis": "at right angles to c", "isotope": "27Al", "quadrupole_coupling_size_MHz": 2.32, "highest_NQR_line_MHz": 0.652}}}, "structure": {"cell": {"a": 4.362, "c": 11.368}, "sites": [["Sr", "2g", 0, 0.5, 0.2577], ["Mg", "1a", 0, 0, 0], ["Zn", "1b", 0.5, 0.5, 0], ["Zn", "2g", 0, 0.5, 0.6306], ["Al", "1c", 0.5, 0.5, 0.5], ["Al", "1d", 0, 0, 0.5], ["Al", "2g", 0, 0.5, 0.8567]], "relaxed_in": "r²SCAN", "starting_structure": "a calculated one from the Alexandria database"}, "ground_state": {"method": "r²SCAN", "program": "dft", "energy_above_hull_meV_per_atom": 50, "magnetic_order": "none"}, "notes_on_the_results": {"notes": ["At Al1, a coarser mesh of k-points changes the gradient by 6%.", "At Al2, a coarser mesh of k-points changes the gradient by 6%.", "By Löwdin's projections, Al1's p orbital along the axis of Vzz holds 0.99 electrons, and the two across it 0.80 each on average; Al2's p orbital along the axis of Vzz holds 0.98 electrons, and the two across it 0.80 each on average; Al3's p orbital along the axis of Vzz holds 0.96 electrons, and the two across it 1.01 each on average. These counts move charge from anions to cations, so they compare only between sites with like neighbours, and to about 0.03 electron. In our tests an imbalance of under 0.2 electron followed the gradient poorly.", "At Sr, Mg, Zn1 and Zn2, a coarser mesh of k-points may change the gradient by up to a quarter, or by 0.04 × 10²¹ V/m² where it is small."]}, "run_times": {"this_property": ["r²SCAN single point with electric field gradients (10 atoms, 1,690 k-points): 21 s on 16 vCPUs (AMD EPYC).", "r²SCAN single point with electric field gradients (10 atoms, 864 k-points): 37 s on 4 vCPUs (AMD EPYC).", "r²SCAN single point (10 atoms, 384 k-points): 22 s on 4 vCPUs (AMD EPYC).", "Together these used 9.5 vCPU-minutes."]}}